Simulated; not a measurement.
{"formula": "Lu5Re2O12", "space_group": "C2/m", "property": "electric field gradients and quadrupole couplings", "method": {"name": "r²SCAN", "program": "dft", "known_error": "In our tests on 74 crystals, none a known magnet or with a U, 83 quadrupole couplings lay typically 10% from the measured ones, but small ones can be far off, and in four salts with nearly degenerate d orbitals Fe's Mössbauer splittings were mostly 1.6 to 3 times too large."}, "notes": ["The gradients are for atoms at rest. Vzz is the tensor's principal value of largest size. A coupling is the size of eQVzz/h, for the isotope's tabulated quadrupole moment Q (Stone, IAEA, INDC(NDS)-0833, 2021). A site's number counts its element's sites in the structure's order. The gradients are calculated with harder PAW data than usual, which can change the gradients at elements other than Re by about a tenth.", "Spin–orbit coupling is left out, which can move the gradients at and beside Lu and Re. In our tests it moved some heavy elements' by next to nothing, and Bi's in Bi₂Se₃ by over half.", "The gradients are those of the magnetic state, whose order, uneven filling of the orbitals or slight distortion can give a site a gradient or an asymmetry that the structure's symmetry forbids. Where it makes a site's atoms differ, the largest is given. An NQR line leaves out the hyperfine field of that order, which would split it.", "The remaining notes are on the crystal's structure and ground state.", "The ground state's band edges weren't searched for again with spin–orbit coupling, so its gap with that may be too wide. The ground state's two gaps alone don't show whether spin–orbit coupling has inverted the bands.", "r²SCAN can choose the wrong magnetic order, or give one to a crystal that really has none."], "caution": "Some of these results are doubtful; see the notes after them.", "structure": {"cell": {"a": 12.159, "b": 5.562, "c": 7.366, "beta": 107.9}, "sites": [["Lu", "2a", 0, 0, 0], ["Lu", "4i", 0.3022, 0, 0.1402], ["Lu", "4i", 0.3143, 0, 0.6777], ["Re", "4h", 0, 0.2136, 0.5], ["O", "4i", 0.0028, 0, 0.2919], ["O", "4i", 0.4994, 0, 0.3193], ["O", "8j", 0.1531, 0.2524, 0.0719], ["O", "8j", 0.1669, 0.2543, 0.5873]], "relaxed_in": "r²SCAN", "starting_structure": "a calculated one from the Materials Project"}, "values": {"sites": {"Lu1": {"Vzz_1e21_V_per_m2": 21.2, "asymmetry": 0.34, "isotope": "175Lu", "quadrupole_coupling_size_MHz": 1789, "highest_NQR_line_MHz": 379}, "Lu2": {"Vzz_1e21_V_per_m2": 6.54, "asymmetry": 0.89, "isotope": "175Lu", "quadrupole_coupling_size_MHz": 552, "highest_NQR_line_MHz": 108}, "Lu3": {"Vzz_1e21_V_per_m2": -11.2, "asymmetry": 0.21, "isotope": "175Lu", "quadrupole_coupling_size_MHz": 943, "highest_NQR_line_MHz": 201}, "Re": {"Vzz_1e21_V_per_m2": 21.2, "asymmetry": 0.58, "Vzz_axis": "along c", "isotope": "187Re", "quadrupole_coupling_size_MHz": 995, "highest_NQR_line_MHz": 282}, "O1": {"Vzz_1e21_V_per_m2": -6.48, "asymmetry": 0.3, "isotope": "17O", "quadrupole_coupling_size_MHz": 4.01, "highest_NQR_line_MHz": 1.18}, "O2": {"Vzz_1e21_V_per_m2": 4.76, "asymmetry": 0.58, "isotope": "17O", "quadrupole_coupling_size_MHz": 2.95, "highest_NQR_line_MHz": 0.836}, "O3": {"Vzz_1e21_V_per_m2": -1.52, "asymmetry": 0.41, "isotope": "17O", "quadrupole_coupling_size_MHz": 0.943, "highest_NQR_line_MHz": 0.274}, "O4": {"Vzz_1e21_V_per_m2": -3.82, "asymmetry": 0.65, "isotope": "17O", "quadrupole_coupling_size_MHz": 2.36, "highest_NQR_line_MHz": 0.662}}}, "ground_state": {"method": "r²SCAN", "program": "dft", "energy_above_hull_meV_per_atom": 0, "magnetic_order": "antiferromagnetic"}, "notes_on_the_results": {"notes": ["By Löwdin's projections, Re's d orbitals hold 4.98 electrons, and dxy + dx²−y² − (dxz + dyz)/2 − dz² is +0.18, with z along the axis of Vzz. These counts move charge from anions to cations, so they compare only between sites with like neighbours, and to about 0.03 electron. A positive imbalance makes Vzz more positive, but uneven p orbitals, which aren't counted, often outweigh it.", "Where the asymmetry is near 1, Vzz's sign and axis say little.", "The remaining notes are on the crystal's structure and ground state.", "In r²SCAN, a gap as narrow as this crystal's is often half the real one, or less."]}, "run_times": {"this_property": ["r²SCAN single point with electric field gradients (38 atoms, 105 k-points, spin-polarised, 800 eV cutoff): 2.0 min on 16 vCPUs (AMD EPYC).", "r²SCAN single point (38 atoms, 105 k-points, spin-polarised): 81 s on 16 vCPUs (AMD EPYC).", "Together these used 54 vCPU-minutes."]}}